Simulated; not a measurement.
{"property": "binding energies and charge levels of a defect pair", "host": "wurtzite GaN", "formula": "GaN", "space_group": "P6_3mc", "defect": "Cd on a site of Ga next to an interstitial F", "symbol": "Cd_Ga–F_i", "method": "The defects' values and the gaps are calculated by DFT, and not measured. The main ones are the hybrid HSE06's, with r²SCAN's beside them where those were obtained. The program is the DFT code, a plane-wave PAW code, at 420 eV, with one mean-value k-point in each supercell. In every functional the cell is held at r²SCAN's lattice, and the host's sites and the distances between them are r²SCAN's. At each charge r²SCAN relaxed many starts in the small cell (sites, bonds made or broken, spins and random moves), and the best of those in the main cell. HSE06 then relaxed the best few at the charges that might be stable, with further starts where a carrier might settle on one atom. Charged cells have Kumagai and Oba's correction (Phys. Rev. B 89, 195205), by our own code, with the static permittivity. Band edges are the perfect crystal's in the same functional, a hybrid's from a coarse mesh plus r²SCAN's change to a fine one, and they aren't shifted to the measured gap. As a check of the size, r²SCAN's lowest structures were relaxed again in the large cell. There is no spin–orbit coupling, dispersion term or vibrational energy. Each run's spin is collinear and fixed. Open shells with no net spin were tried only on dangling bonds in a covalent crystal, or where some moments had turned over by themselves. Holes on separate anions were mostly tried only with parallel spins, so their net spin is undecided.", "known_error": "Against 60 measured levels of pairs, most of them in Si and none a deep one in an oxide, this method's HSE06 missed by 0.09 eV on average and by at most 0.42, so close levels or spins may be in the wrong order, and 14 of the 60 came out metastable or at or beyond a band's edge. Against 18 measured binding energies HSE06 missed by 0.21 eV on average and by at most 0.74, nearly always binding too strongly. Other functionals' values weren't checked against measurements. Levels in wide-gap oxides and nitrides are probably less sure, since they move with the share of exact exchange. The large cell moved about 95% of r²SCAN's levels and bindings by 0.09 eV or less, though it tends to move a layered host's further. Searching 61 defects again, with three times the random moves, found a lower state in HSE06 for 5 of them, by 0.2 to 0.5 eV, and at 7 of 183 stable charges.", "definitions": "The two parts are nearest neighbours of their kinds of site, and an interstitial lies beside its partner or on an atom beside it. A binding energy is the separate parts' energy less the pair's, so it's positive where they attract. At a fixed charge the parts share it in the cheapest way that their counted states allow, which may leave a hole (h⁺) or an electron (e⁻) to the crystal. At a given Fermi level each has its own stable charge, and electrons come and go at that level. A neutral defect is the lowest of its neutral state and its charged ones with their carriers given to the crystal, at the band's edge or self-trapped. Each charge has the lowest sites, shape and spin that were found for it, so a level may join states on unlike sites. Levels are thermodynamic. Stable charges, structures and unlabelled values are HSE06's. A level at or just beyond an edge is of a localised state, and may lie inside the real gap, above all where HSE06's is too narrow. Another functional's values are for the same charges, from its own valence band, and may lie outside its own gap. They're left out where no such state was obtained in it, or its lowest isn't counted. A state isn't counted if a carrier has over 30% of its weight spread on the far half of the atoms, so shallow, hydrogen-like levels are missing, and such a donor or acceptor shows as charged across the gap. Nor is one in which the host breaks down at an extreme charge, by joining its anions with more holes than the parts bring or by further atoms leaving their sites, though most that have a milder charge's shape do count, as do most pairs with v_O at +2. Such states weren't searched in full. A state's energy is its cell's less the perfect cell's, with its electrons exchanged at the valence band's top and no reservoir for its atoms. Its nearest atoms are in Å from its middle. An atom's moment is the spin in its share of the cell, which can be a neighbour's dangling bond's. A small v is a vacancy.", "notes_with_values_in_HSE06_unless_they_name_another_method": ["Some of these results are doubtful; see the notes after them."], "band_gap_eV": {"HSE06": 3.2, "r2SCAN": 2.35}, "binding_energies": {"at_fixed_charge": [{"reaction": "Cd_Ga(0) + F_i(+1) → Cd_Ga–F_i(+1)", "binding_eV": {"HSE06": 0.3}}, {"reaction": "Cd_Ga(-1) + F_i(+1) → Cd_Ga–F_i(0)", "binding_eV": {"HSE06": 0.53, "r2SCAN": 0.84, "r2SCAN_in_the_large_cell": 0.87}}, {"reaction": "Cd_Ga(-1) + F_i(0) → Cd_Ga–F_i(-1)", "binding_eV": {"HSE06": 0.36, "r2SCAN": 0.48, "r2SCAN_in_the_large_cell": 0.51}}, {"reaction": "Cd_Ga(-1) + F_i(-1) → Cd_Ga–F_i(-2)", "binding_eV": {"HSE06": -0.17, "r2SCAN": -0.14, "r2SCAN_in_the_large_cell": -0.12}}], "by_fermi_level_in_HSE06": [{"fermi_level": "the valence band's top", "reaction": "Cd_Ga(0) + F_i(+1) → Cd_Ga–F_i(+1)", "binding_eV": {"HSE06": 0.3}}, {"fermi_level": "mid-gap", "reaction": "Cd_Ga(-1) + F_i(-1) → Cd_Ga–F_i(-2)", "binding_eV": {"HSE06": -0.17}}, {"fermi_level": "the conduction band's bottom", "reaction": "Cd_Ga(-1) + F_i(-1) → Cd_Ga–F_i(-2)", "binding_eV": {"HSE06": -0.17}}], "between_neutral_defects_in_HSE06": {"binding_eV": {"HSE06": 0.84}, "with_their_carriers_in_the_crystal": []}}, "stable_charges_in_HSE06": [1, 0, -1, -2], "charge_transition_levels": [{"transition": "(+1/0)", "above_valence_band_eV": {"HSE06": 0.24}, "below_conduction_band_in_HSE06_eV": 2.96}, {"transition": "(0/-1)", "above_valence_band_eV": {"HSE06": 0.95, "r2SCAN": 0.41, "r2SCAN_in_the_large_cell": 0.42}, "below_conduction_band_in_HSE06_eV": 2.25}, {"transition": "(-1/-2)", "above_valence_band_eV": {"HSE06": 1.2, "r2SCAN": 0.77, "r2SCAN_in_the_large_cell": 0.77}, "below_conduction_band_in_HSE06_eV": 2.0}], "parts_alone": {"Cd_Ga": {"stable_charges_in_HSE06": [0, -1], "charge_transition_levels": [{"transition": "(0/-1)", "above_valence_band_eV": {"HSE06": 0.47, "r2SCAN": 0.24, "r2SCAN_in_the_large_cell": 0.23}, "below_conduction_band_in_HSE06_eV": 2.73}]}, "F_i": {"stable_charges_in_HSE06": [1, -1], "charge_transition_levels": [{"transition": "(+1/-1)", "above_valence_band_eV": {"HSE06": 0.73, "r2SCAN": 0.1, "r2SCAN_in_the_large_cell": 0.1}, "below_conduction_band_in_HSE06_eV": 2.47}], "levels_of_metastable_charges_between": [{"transition": "(+1/0)", "above_valence_band_eV": {"HSE06": 0.78, "r2SCAN": 0.05, "r2SCAN_in_the_large_cell": 0.05}, "below_conduction_band_in_HSE06_eV": 2.42}, {"transition": "(0/-1)", "above_valence_band_eV": {"HSE06": 0.67, "r2SCAN": 0.16, "r2SCAN_in_the_large_cell": 0.14}, "below_conduction_band_in_HSE06_eV": 2.52}]}}, "states": [{"method": "HSE06", "charge": 2, "stable_for_fermi_levels_eV": null, "net_spin_μB": 2, "structure": "One F lies 0.85 Å from a 4-fold site of N, with 1 N at 1.51 Å, 1 Ga at 1.90 Å and 1 Cd at 2.39 Å. One Cd lies on a 4-fold site of Ga, with 4 N at 2.11 to 2.22 Å and 1 F at 2.39 Å. Those two atoms are 2.39 Å apart. Of the host's other atoms, these have drawn apart: Ga–N from 1.95 to 3.25 Å. Its largest moments, in μB, are 0.59 on N, 0.54 on N, 0.16 on N and 0.14 on N.", "energy_eV": {"HSE06": -5274.422}, "of_which_Kumagai_Oba_correction_eV": 0.88}, {"method": "HSE06", "charge": 1, "stable_for_fermi_levels_eV": [0.0, 0.24], "net_spin_μB": 1, "structure": "One Cd lies 0.31 Å from a 4-fold site of Ga, with 4 N at 2.11 to 2.29 Å and 1 F at 2.31 Å. One F lies 0.85 Å from a 4-fold site of N, with 1 N at 1.48 Å, 1 Ga at 1.93 Å and 1 Cd at 2.31 Å. Those two atoms are 2.31 Å apart. Of the host's other atoms, these have drawn apart: Ga–N from 1.95 to 3.27 Å. Its largest moments, in μB, are 0.59 on N and 0.10 on N.", "energy_eV": {"HSE06": -5274.967}, "of_which_Kumagai_Oba_correction_eV": 0.278, "nearest_atoms": ["Cd -0.76 0.40 0.77", "F 0.76 -0.40 -0.77", "N 1.22 -0.73 0.60", "Ga 1.06 -0.65 -2.67", "N -2.30 -0.76 -0.09", "N -0.52 2.32 -0.09", "N -0.52 0.26 2.95", "N -0.59 0.31 -2.74", "Ga 2.82 0.33 0.76"], "next_state_found": {"method": "HSE06", "higher_by_eV": {"HSE06": 0.08}, "net_spin_μB": 3, "structure": "One Cd lies on a 4-fold site of Ga, with 1 F at 1.98 Å and 4 N at 2.01 to 2.49 Å. One F lies between the sites, with 1 Cd at 1.98 Å, 4 Ga at 2.12 to 2.66 Å and 6 N at 2.34 to 2.52 Å. Those two atoms are 1.98 Å apart. Its largest moments, in μB, are 0.74 on N, 0.73 on N, 0.73 on N, 0.15 on F and 0.13 on N."}}, {"method": "HSE06", "charge": 0, "stable_for_fermi_levels_eV": [0.24, 0.95], "net_spin_μB": 0, "structure": "One F lies 0.89 Å from a 4-fold site of N, with 1 N at 1.49 Å, 1 Ga at 1.91 Å and 1 Cd at 2.34 Å. One Cd lies 0.37 Å from a 4-fold site of Ga, with 4 N at 2.12 to 2.35 Å and 1 F at 2.34 Å. Those two atoms are 2.34 Å apart. Of the host's other atoms, these have drawn apart: N–Ga from 1.95 to 3.20 Å.", "energy_eV": {"HSE06": -5274.73}, "of_which_Kumagai_Oba_correction_eV": 0, "nearest_atoms": ["F -0.72 0.42 -0.82", "Cd 0.72 -0.42 0.82", "N -1.30 0.74 0.52", "Ga -1.11 0.63 -2.67", "N 0.49 -0.29 2.92", "N 2.25 0.74 -0.14", "N 0.47 -2.33 -0.14", "N 0.55 -0.32 -2.78", "Ga -1.14 2.63 0.71"], "next_state_found": {"method": "HSE06", "higher_by_eV": {"HSE06": 0.1}, "net_spin_μB": 2, "structure": "One F lies between the sites, with 5 Ga at 2.11 to 2.54 Å, 1 Cd at 2.18 Å and 4 N at 2.22 to 2.44 Å. One Cd lies on a 4-fold site of Ga, with 4 N at 2.10 to 2.49 Å and 1 F at 2.18 Å. Those two atoms are 2.18 Å apart. Its largest moments, in μB, are 0.75 on N, 0.75 on N and 0.11 on F."}}, {"method": "HSE06", "charge": -1, "stable_for_fermi_levels_eV": [0.95, 1.2], "net_spin_μB": 1, "structure": "One Cd lies on a 4-fold site of Ga, with 4 N at 2.15 to 2.52 Å and 1 F at 2.37 Å. One F lies between the sites, with 4 Ga at 1.98 to 2.51 Å, 5 N at 2.25 to 2.53 Å and 1 Cd at 2.37 Å. Those two atoms are 2.37 Å apart. Its largest moments, in μB, are 0.75 on N.", "energy_eV": {"HSE06": -5273.779}, "of_which_Kumagai_Oba_correction_eV": 0.036, "nearest_atoms": ["Cd -0.79 -0.34 0.82", "F 0.79 0.34 -0.82", "Ga 0.90 -1.34 -1.86", "Ga -0.71 1.42 -1.76", "N -2.47 -1.45 0.08", "N -0.71 -0.44 2.96", "Ga 2.44 1.39 -1.75", "N -0.81 1.74 0.15", "N 1.23 -1.66 0.11", "N 2.55 1.47 0.24", "N -0.79 -0.47 -2.48", "Ga 2.55 -0.40 0.82", "N 2.53 -0.44 -2.48", "Ga 0.87 2.37 0.81", "N 0.88 2.36 -2.45"], "next_state_found": {"method": "HSE06", "higher_by_eV": {"HSE06": 0.21}, "net_spin_μB": 1, "structure": "One Cd lies on a 4-fold site of Ga, with 4 N at 2.19 to 2.22 Å and 1 F at 2.53 Å. One F lies between the sites, with 3 Ga at 1.85 to 2.29 Å and 1 N at 2.20 Å. Those two atoms are 2.53 Å apart. Of the host's other atoms, these have drawn apart: Ga–N from 1.95 to 3.07 Å. Its largest moments, in μB, are 0.83 on N."}}, {"method": "HSE06", "charge": -2, "stable_for_fermi_levels_eV": [1.2, 3.2], "net_spin_μB": 0, "structure": "One Cd lies on a 4-fold site of Ga, with 4 N at 2.19 to 2.21 Å and 1 F at 2.53 Å. One F lies between the sites, with 5 Ga at 1.98 to 2.58 Å, 6 N at 2.32 to 2.45 Å and 1 Cd at 2.53 Å. Those two atoms are 2.53 Å apart.", "energy_eV": {"HSE06": -5272.577}, "of_which_Kumagai_Oba_correction_eV": 0.404, "nearest_atoms": ["Cd -0.78 -0.45 0.89", "F 0.78 0.45 -0.89", "Ga 0.82 -1.37 -1.68", "Ga -0.78 1.39 -1.68", "Ga 2.36 1.36 -1.67", "N -2.58 -1.48 0.18", "N -0.80 -0.46 3.08", "N 1.01 -1.59 0.25", "N -0.88 1.67 0.25", "N 2.48 1.43 0.34", "N -0.87 -0.50 -2.38", "N 0.81 2.37 -2.40", "N 2.46 -0.49 -2.40", "Ga 0.80 2.31 0.89", "Ga 2.41 -0.47 0.89"], "next_state_found": {"method": "HSE06", "higher_by_eV": {"HSE06": 0.22}, "net_spin_μB": 0, "structure": "One Cd lies on a 4-fold site of Ga, with 4 N at 2.13 to 2.29 Å and 1 F at 2.15 Å. One F lies between the sites, with 3 Ga at 1.97 to 2.53 Å, 1 Cd at 2.15 Å and 6 N at 2.31 to 2.54 Å. Those two atoms are 2.15 Å apart."}}], "search": {"charges_tried": [-4, -3, -2, -1, 0, 1, 2, 3, 4], "r2SCAN_relaxations_in_the_small_cell": 519, "r2SCAN_relaxations_in_the_main_cell": 54, "HSE06_relaxations": 37}, "host_crystal": {"lattice": "relaxed in r²SCAN", "primitive_cell_Å": ["3.1830 0.0000 0.0000", "-1.5915 2.7566 0.0000", "0.0000 0.0000 5.1833"], "atoms_Å": ["Ga 0.0000 1.8377 0.0001", "Ga 1.5915 0.9189 2.5917", "N 0.0000 1.8377 1.9530", "N 1.5915 0.9189 4.5447"], "static_permittivity_in_r2SCAN_xx_yy_zz": [9.6, 9.6, 10.6], "supercells": {"small": {"atoms": 72, "nearest_image_Å": 9.9}, "main": {"atoms": 156, "nearest_image_Å": 12.6, "matrix": [[3, -1, 1], [-2, -3, 2], [1, -2, -2]], "k_point": [0.23, 0.27, 0.25]}, "large": {"atoms": 312, "nearest_image_Å": 16.4}}}, "notes_on_the_results": {"notes_with_values_in_HSE06_unless_they_name_another_method": ["Cd_Ga–F_i(+1) is metastable: in r²SCAN the same atoms are 1.50 eV lower as another defect, which isn't counted and wasn't itself searched. There: One N lies between the sites, with 1 N at 1.38 Å, 1 Ga at 1.81 Å and 1 Cd at 2.30 Å. One Cd lies on a 4-fold site of Ga, with 4 N at 2.17 to 2.30 Å and 1 F at 2.52 Å. One F lies 0.58 Å from a 4-fold site of N, with 3 Ga at 2.00 to 2.25 Å, 1 N at 2.49 Å and 1 Cd at 2.52 Å. Of the host's other atoms, these have drawn apart: Ga–N from 1.95 to 2.73 Å. Its largest moments, in μB, are 0.64 on N and 0.22 on N.", "Cd_Ga–F_i(+1) has another spin within 0.1 eV, so its spin is undecided.", "Cd_Ga–F_i(0) has another spin within 0.1 eV, so its spin is undecided.", "In r²SCAN, at some Fermi levels, the atoms of Cd_Ga–F_i are lower as another defect of charge +2, which isn't counted. There: One Cd lies 0.37 Å from a 4-fold site of Ga, with 4 N at 2.06 to 2.54 Å and 1 F at 2.34 Å. One F lies 0.32 Å from a 4-fold site of N, with 3 Ga at 2.10 to 2.20 Å and 1 Cd at 2.34 Å. One N lies 0.92 Å from a 4-fold site of N, with 1 N at 1.26 Å, 1 Ga at 1.93 Å and 1 Cd at 2.18 Å. Of the host's other atoms, these have drawn apart: N–Ga from 1.95 to 2.66 Å.", "In r²SCAN, at some Fermi levels, the atoms of F_i are lower as another defect of charge +2, which isn't counted. There: One N lies between the sites, with 1 N at 1.38 Å and 2 Ga at 1.82 to 2.11 Å. One F lies 0.53 Å from a 4-fold site of N, with 4 Ga at 2.00 to 2.55 Å and 1 N at 2.40 Å. Those two atoms are 2.40 Å apart. Of the host's other atoms, these have drawn apart: N–Ga from 1.95 to 2.65 Å. Its largest moments, in μB, are 0.63 on N and 0.22 on N."]}, "run_times": ["search of many r²SCAN relaxations, four at a time, in the small cell, 13 runs (72 to 73 atoms): 666 to 2,101 s each on 16 vCPUs (AMD EPYC, Intel Xeon).", "r²SCAN relaxation, in the main cell, 55 runs: 49 to 511 s each on 8 vCPUs (AMD EPYC, Intel Xeon).", "HSE06 band edges, in the primitive cell (4 atoms): 11 s on 32 vCPUs (AMD EPYC).", "r²SCAN band edges, in the primitive cell, 2 runs (4 atoms): 6 to 9 s each on 32 vCPUs (AMD EPYC).", "HSE06 relaxation, in the main cell, 38 runs: 6 to 29 s each on one H100.", "r²SCAN relaxation, in the large cell: 58 s on 32 vCPUs (AMD EPYC).", "r²SCAN relaxation, in the large cell, 4 runs: 6 to 11 s each on one H100."]}